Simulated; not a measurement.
{"formula": "C11H12ClNO4S", "space_group": "P-1", "property": "effective masses", "method": {"name": "r²SCAN+rVV10 without spin–orbit coupling or phonons, as the bare bands' conductivity masses, averaged over each edge's carriers at 300 K", "program": "The DFT code and BoltzTraP2 26.3.1"}, "notes": ["A carrier's mass is the harmonic mean over directions.", "The distance to the next band is the least at one k-point, among the states within 0.1 eV of the edge.", "A density-of-states mass gives the effective density of states at 300 K, and can lie under the conductivity mass where a band isn't parabolic.", "Values are capped at 50 mₑ. A heavier mass is only rough, and the interpolation's noise can make it far too light.", "Coordinates of k are in the reciprocal axes of the conventional cell.", "The remaining notes are on the crystal's structure and ground state.", "In a crystal of molecules, the gap in r²SCAN+rVV10 was typically 35 to 45% narrower than by G₀W₀ in our tests."], "structure": {"cell": {"a": 7.563, "b": 7.689, "c": 9.972, "alpha": 88.41, "beta": 85.47, "gamma": 84.14}, "sites": [["C", "2i", 0.0139, 0.2361, 0.487], ["C", "2i", 0.0382, 0.173, 0.3487], ["C", "2i", 0.0834, 0.2833, 0.7125], ["C", "2i", 0.0892, 0.6271, 0.2592], ["C", "2i", 0.1361, 0.2187, 0.5856], ["C", "2i", 0.1416, 0.7862, 0.8563], ["C", "2i", 0.1562, 0.6841, 0.4806], ["C", "2i", 0.1972, 0.1013, 0.296], ["C", "2i", 0.212, 0.6133, 0.3557], ["C", "2i", 0.2971, 0.4886, 0.0967], ["C", "2i", 0.3584, 0.1762, 0.7967], ["H", "2i", 0.0556, 0.6936, 0.9045], ["H", "2i", 0.1115, 0.9137, 0.902], ["H", "2i", 0.2686, 0.1535, 0.5643], ["H", "2i", 0.2798, 0.7386, 0.8708], ["H", "2i", 0.2939, 0.4463, -0.0062], ["H", "2i", 0.3133, 0.0927, 0.3533], ["H", "2i", 0.335, 0.3766, 0.1621], ["H", "2i", 0.3456, 0.5497, 0.3362], ["H", "2i", 0.3521, 0.0431, 0.7633], ["H", "2i", 0.3921, 0.5859, 0.1024], ["H", "2i", 0.4142, 0.1725, 0.8939], ["H", "2i", 0.4404, 0.2454, 0.7223], ["O", "2i", 0.1207, 0.5636, 0.134], ["O", "2i", 0.1845, 0.2663, 0.8179], ["O", "2i", 0.3652, 0.5483, 0.6717], ["O", "2i", 0.4186, 0.8328, 0.5718], ["N", "2i", 0.1227, 0.8003, 0.7117], ["S", "2i", 0.2914, 0.7086, 0.6095], ["Cl", "2i", 0.2399, 0.0151, 0.1374]], "relaxed_in": "r²SCAN+rVV10", "starting_structure": "a measured one from the Crystallography Open Database"}, "values": {"electron_mass_mₑ": 7.8, "electron_masses_by_direction_mₑ": {"at 8° from a": 4.9, "at 8° from the normal to the ac plane": 6.3, "normal to the ab plane": 50}, "electron_density_of_states_mass_mₑ": 5.7, "effective_density_of_conduction_states_at_300_K_per_cm3": 3.4e+20, "conduction_bottom_at": "zone-boundary point k = (0.5, 0, 0.5)", "distance_to_the_next_conduction_band_eV": 0.21, "hole_mass_mₑ": "over 50", "hole_masses_by_direction_mₑ": {"at 3° from b": "over 50", "at 24° from [10−1]": "over 50", "at 9° from [101]": "over 50"}, "hole_density_of_states_mass_mₑ": 16, "effective_density_of_valence_states_at_300_K_per_cm3": 1.7e+21, "valence_top_at": "zone-boundary point k = (0.5, 0.5, 0)", "distance_to_the_next_valence_band_eV": 0.18}, "ground_state": {"method": "r²SCAN+rVV10", "program": "dft", "energy_above_hull_meV_per_atom": 327, "magnetic_order": "none"}, "notes_on_the_results": {"notes": ["Holes, whose edge lies at the zone-boundary point k = (0.5, 0.5, 0): 55 mₑ at 3° from b, 140 at 24° from [10−1] and 410 at 9° from [101], with a harmonic mean of 110. Their density-of-states mass, with all bands and valleys, is 16.3 mₑ. At the edge's own wavevector, the next band lies 0.25 eV lower. Among the states within 0.1 eV of the edge, that vertical distance falls to about 0.18 eV."], "on_the_method": {"known_error": "We have no test on crystals of molecules or on bands as narrow as its electrons' and holes', whose masses depend strongly on the functional, and whose real carriers often hop as small polarons."}}, "run_times": {"this_property": ["r²SCAN+rVV10 single point with band energies, 4 runs (60 atoms, 18 k-points): from 23 s (bands at 50 k-points) to 61 s (bands at 320 k-points) on 16 vCPUs, summing to 2.6 min.", "BoltzTraP2, band interpolation and Boltzmann transport (60 atoms, 5 bands, 224 irreducible k-points): 3 s on 4 vCPUs (AMD EPYC).", "Together these used 41 vCPU-minutes."]}}